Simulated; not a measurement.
{"formula": "RbLiGa2Br8", "space_group": "R-3", "property": "electric field gradients and quadrupole couplings", "method": {"name": "r²SCAN+rVV10", "program": "dft", "known_error": "In our tests on 74 crystals, 83 quadrupole couplings of various elements lay typically 10% from the measured ones, and within 25% four times in five, though small ones can be far off."}, "notes": ["The gradients are for atoms at rest. Vzz is the tensor's principal value of largest size. A coupling is the size of eQVzz/h, for the isotope's tabulated quadrupole moment Q (Stone, IAEA, INDC(NDS)-0833, 2021). A site's number counts its element's sites in the structure's order.", "The remaining notes are on the crystal's structure and ground state.", "The gap of a halide in r²SCAN+rVV10 is typically 25 to 35% too narrow, by our tests."], "values": {"sites": {"Rb": {"Vzz_1e21_V_per_m2": 0.164, "asymmetry": 0.0, "isotope": "87Rb", "quadrupole_coupling_size_MHz": 0.531, "highest_NQR_line_MHz": 0.265}, "Li": {"Vzz_1e21_V_per_m2": -0.009, "asymmetry": 0.0, "isotope": "7Li", "quadrupole_coupling_size_MHz": 0.009, "highest_NQR_line_MHz": 0.0045}, "Ga": {"Vzz_1e21_V_per_m2": -0.31, "asymmetry": 0.0, "isotope": "69Ga", "quadrupole_coupling_size_MHz": 1.29, "highest_NQR_line_MHz": 0.644}, "Br1": {"Vzz_1e21_V_per_m2": 37.3, "asymmetry": 0.0, "Vzz_axis": "along c (towards a neighbouring Ga)", "isotope": "79Br", "quadrupole_coupling_size_MHz": 278, "highest_NQR_line_MHz": 139}, "Br2": {"Vzz_1e21_V_per_m2": 37.7, "asymmetry": 0.27, "Vzz_axis": "towards a neighbouring Ga", "isotope": "79Br", "quadrupole_coupling_size_MHz": 281, "highest_NQR_line_MHz": 142}}}, "structure": {"cell": {"a": 6.618, "c": 28.29}, "sites": [["Rb", "3a", 0, 0, 0], ["Li", "3b", 0, 0, 0.5], ["Ga", "6c", 0, 0, 0.2484], ["Br", "6c", 0, 0, 0.3309], ["Br", "18f", -0.0079, 0.3337, 0.2236]], "relaxed_in": "r²SCAN+rVV10", "starting_structure": "a calculated one from the Alexandria database"}, "ground_state": {"method": "r²SCAN+rVV10", "program": "dft", "energy_above_hull_meV_per_atom": 1, "magnetic_order": "none"}, "notes_on_the_results": {"notes": ["By Löwdin's projections, Br1's p orbital along the axis of Vzz holds 1.56 electrons, and the two across it 1.91 each on average; Br2's p orbital along the axis of Vzz holds 1.56 electrons, and the two across it 1.91 each on average. These counts move charge from anions to cations, so they compare only between sites with like neighbours, and to about 0.03 electron. In our tests such counts followed large changes of a gradient, but not always those of about 10%."]}, "run_times": {"this_property": ["r²SCAN+rVV10 single point with electric field gradients (12 atoms, 108 k-points): 25 s on 4 vCPUs (Intel Xeon).", "r²SCAN+rVV10 single point (12 atoms, 108 k-points): 21 s on 4 vCPUs (Intel Xeon).", "Together these used 3.1 vCPU-minutes."]}}